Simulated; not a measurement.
{"formula": "K3Pr2AcS6", "space_group": "C2/m", "property": "refractive index and optical absorption", "method": {"name": "r²SCAN+rVV10 by independent particles, moved to HSE06's gap, without excitons, local fields, phonons or spin–orbit coupling", "program": "our DFT code", "known_error": "We have no test with 4f electrons held in the core, and in our tests on 54 other crystals with direct gaps over 1.2 eV, it missed the refractive index measured below the gap by 3% on average."}, "notes": ["The 4f electrons of Pr are held in the core, so every transition from or to them is missing, and the real crystal can absorb light below these onsets.", "Spin–orbit coupling, which is left out, narrows the band gap by an estimated 0.06 eV, but hardly changes the least direct one.", "The onsets share the error of HSE06's gap. In our tests on six semiconductors with 4f electrons in the core, HSE06's gap was narrower than the measured one, mostly an edge of absorption, by 0.35 eV on average and by up to 0.6.", "Coordinates of k are in the reciprocal axes of the conventional cell.", "The remaining notes are on the crystal's structure and ground state.", "Pr is calculated as trivalent, with its 4f electrons held in the core, so their moment and levels are left out. Its PAW file is pslibrary's, regenerated with an added f projector that was set by agreement with VASP.", "The gap in r²SCAN+rVV10 is usually too narrow, but the 4f levels that are left out, above all Pr's and Tb's, can really lie inside a wide gap, and make the real one narrower still.", "The ground state's values with spin–orbit coupling are our DFT code's without it, plus the changes that VASP finds in r²SCAN, since our DFT code can't add it with our PAW files that hold 4f electrons in the core."], "structure": {"cell": {"a": 7.405, "b": 12.826, "c": 7.698, "beta": 108.72}, "sites": [["K", "2a", 0, 0, 0], ["K", "4g", 0, 0.3338, 0], ["Pr", "4h", 0, 0.1667, 0.5], ["Ac", "2d", 0, 0.5, 0.5], ["S", "4i", 0.2289, 0, 0.7146], ["S", "8j", 0.2428, 0.3287, 0.7142]], "relaxed_in": "r²SCAN+rVV10", "starting_structure": "a calculated one from the Alexandria database"}, "values": {"refractive_index_at_long_wavelengths": 2.14, "electronic_permittivity": 4.57, "refractive_index_at_589_nm": 2.24, "refractive_index_at_589_nm_by_polarisation": {"perpendicular to the ab plane": 2.15, "along b": 2.28, "along a": 2.28}, "birefringence_at_long_wavelengths": 0.109, "birefringence_at_589_nm": 0.135, "abbe_number": 15, "onset_of_direct_absorption_at_1_per_μm_eV": 3.64, "onset_above_band_gap_eV": 0.3, "onset_of_direct_absorption_at_10_per_μm_eV": 3.78, "direct_absorption_at_589_nm_per_μm": 0, "efficiency_of_an_ideal_solar_cell_0.5_μm_thick_by_direct_absorption_percent": 0.7}, "ground_state": {"method": "r²SCAN+rVV10", "program": "our DFT code", "energy_above_hull_meV_per_atom": 4, "magnetic_order_without_4f_moments": "none"}, "notes_on_the_results": {"notes": ["Every transition is moved up by 0.60 eV, which makes the least direct gap 3.55 eV, as in HSE06. The band gap in HSE06 is 3.34 eV, and without phonons nothing is absorbed between the two.", "The transition across r²SCAN+rVV10's least direct gap, at the zone-boundary point k = (0, 1, 0), is forbidden or nearly so: its Kane energy 2|p|²/m is under 0.01 eV. The first transition at that point whose mean Kane energy is 1 eV or more lies 0.10 eV higher.", "The polarisations' onsets lie close together: their spread, from where one reaches 1 per μm to where all do, is 0.07 eV.", "Up to 11 eV, the mean ε₂, smoothed by 0.1 eV, has peaks of 5.3 at 4.6 eV and 7.9 at 7.1 eV."]}, "run_times": {"this_property": ["Our DFT code, HSE06 single point with band energies (12 atoms, 3×3×3 k-mesh, bands at 5 k-points): 4.9 min on 16 vCPUs (Intel Xeon).", "Our DFT code, r²SCAN+rVV10 single point with independent-particle optics, 2 runs (12 atoms, 60 k-points): 71 s (1 k-point for the optics, 49 empty bands) and 17 min (84 empty bands, k·p interpolation between the k-points) on 4 vCPUs (Intel Xeon).", "Together these used 2.5 vCPU-hours."]}}